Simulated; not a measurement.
{"formula": "MgAg7Zn2Sb2", "space_group": "Cmmm", "property": "plasma frequency and Fermi velocity", "method": {"name": "r²SCAN", "program": "The DFT code and BoltzTraP2 26.3.1", "known_error": "In our tests on 28 metals, its plasma frequencies missed the measured ones by 13% in the median and were mostly too high, most of all in the magnets Fe and FeSn, at 1.7 and 2.6 times the measured."}, "notes": ["BoltzTraP2 interpolated the bands from 1060 irreducible k-points. The sums over the Fermi surface are at 300 K, without spin–orbit coupling. The plasma frequency is Drude's, unscreened. All electrons are taken to have one mean free path λ, which isn't calculated. Correlations that make electrons heavier are left out."], "values": {"plasma_frequency_eV": 5.15, "rms_fermi_velocity_1e5_m_per_s": 8.23, "resistivity_times_mean_free_path_1e-16_ohm_m2": 16.0, "lowest_plasma_frequency_eV": 4.71, "highest_plasma_frequency_eV": 5.57, "resistivity_times_mean_free_path_along_best_axis_1e-16_ohm_m2": 13.9, "resistivity_times_mean_free_path_along_worst_axis_1e-16_ohm_m2": 18.7}, "structure": {"cell": {"a": 5.818, "b": 5.889, "c": 13.189}, "sites": [["Mg", "2a", 0, 0, 0], ["Ag", "2b", 0.5, 0, 0], ["Ag", "4h", 0.264, 0, 0.5], ["Ag", "8m", 0.25, 0.25, 0.1566], ["Zn", "4l", 0, 0.5, 0.3182], ["Sb", "4k", 0, 0, 0.3191]], "relaxed_in": "r²SCAN", "starting_structure": "a calculated one from the Alexandria database"}, "ground_state": {"method": "r²SCAN", "program": "dft", "energy_above_hull_meV_per_atom": 120, "magnetic_order": "none"}, "notes_on_the_results": {"notes": ["The plasma frequency is 5.57 eV along a, 5.13 along b and 4.71 along c, with a root mean square of 5.15. On their own k-mesh, these sums have 0.28 states per eV and atom at the Fermi level.", "The resistivity times λ is 13.9 × 10⁻¹⁶ Ω m² along a, 15.9 along b and 18.7 along c, with a harmonic mean of 16.0."]}, "run_times": {"this_property": ["r²SCAN single point with band energies, 8 runs (12 atoms, 196 k-points): from 6 s (bands at 75 k-points) to 21 s (bands at 320 k-points) on 16 vCPUs (AMD EPYC), summing to 2.0 min.", "BoltzTraP2, band interpolation and Boltzmann transport, 4 runs (12 atoms, 6 bands): from 7 s (75 irreducible k-points) to 12 s (1,060 irreducible k-points) on 4 vCPUs (AMD EPYC), summing to 35 s.", "Together these used 34 vCPU-minutes."]}}